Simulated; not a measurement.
{"formula": "Y2MnAuC", "space_group": "P4/mmm", "property": "magnetocrystalline anisotropy and orbital moments", "method": {"name": "r²SCAN with spin–orbit coupling, in the projected form, by second variation, summed by tetrahedra", "program": "dft", "known_error": "On 20 ferromagnetic metals in our tests, given their measured structures and orders, it had the measured easy direction for 16 and the anisotropy constant within a factor of two for 10, but another order can reverse its sign. r²SCAN has no unique form for spins that can tilt. On 60 random magnets with small cells, in the DFT code but with smearing, older PAW data and coarser k-meshes, the spin–orbit part in its multicollinear form, which we trust less, differed from the projected form's by a median of 21%, and had the other sign for 6. In the projected form, second variation came within 10% of self-consistent runs for 56 of the 58 of those that had both."}, "notes": ["In the calculated order, spins are opposed in all of the Mn–Mn pairs at 3.91 Å and in none at 4.94 Å. The real crystal's pattern can be another.", "With so heavy an element, second variation can be a third off a self-consistent result.", "The anisotropy is for 0 K, and includes the dipolar energy. We haven't tested the orbital moments against measurements.", "The remaining notes are on the crystal's structure and ground state.", "r²SCAN can give a metal moments that are too large, or that the real one lacks, and can choose the wrong order."], "structure": {"cell": {"a": 4.942, "c": 3.911}, "sites": [["Y", "2e", 0, 0.5, 0.5], ["Mn", "1a", 0, 0, 0], ["Au", "1c", 0.5, 0.5, 0], ["C", "1b", 0, 0, 0.5]], "relaxed_in": "r²SCAN", "starting_structure": "a calculated one from the Alexandria database"}, "values": {"anisotropy_constant_MJ_per_m3": -2.84, "anisotropy_energy_meV_per_magnetic_atom": -1.7, "easy_plane_at_right_angles_to": "c", "direction_is_clear_of_the_k_point_error": true, "orbital_moments_μB": {"spins along c": {"Mn": 0.006, "Au": -0.028}, "spins along a": {"Mn": -0.009, "Au": -0.019}}}, "ground_state": {"method": "r²SCAN", "program": "dft", "energy_above_hull_meV_per_atom": 0, "magnetic_order": "antiferromagnetic"}, "notes_on_the_results": {"notes": ["Spin–orbit coupling is added to the collinear state by second variation. In r²SCAN the spin moments within atomic spheres are Mn ±3.03 μB.", "The spins lie in the plane at right angles to c. Along c they cost 1.69 meV per magnetic atom more, so K = −2.84 MJ/m³, to within about 0.17 from the k-points and how they are summed.", "In meV per magnetic atom, the energy along a less that along c is made of −1.70 from spin–orbit coupling in second variation with smearing, +0.05 from removing the smearing and −0.04 from the dipolar fields between the atoms (without a sample's shape). Half the change in each element's spin–orbit energy is Y +0.01, Mn −0.19, Au −1.02, C +0.01. That splits what two elements cause together equally between them, and would add up to the first part if second order were exact.", "Orbital moments are means over a site's atoms, projected on orthogonalised (Löwdin) atomic orbitals, in second variation, and positive where parallel to the atom's spin.", "The dipolar part is summed over the spin density of the run without spin–orbit coupling. It leaves out each atom's field on itself, taking an atom to be all the points that lie nearest to it. With touching spheres as the atoms, it would be −0.07 meV per magnetic atom, in place of −0.04.", "In its projected form, r²SCAN sees the spin density only along the direction that is being tested, so a tilt of the spins away from that direction has no exchange field.", "The finest k-mesh has 5,832 points. The directions' energies are summed on it by tetrahedra, which have no smearing but converge more slowly with the k-mesh. The density, the spin and orbital moments and the elements' shares have a Gaussian smearing of 0.1 eV. The PAW data and the cutoff, of 528 eV, are the defaults of the DFT code."]}, "run_times": {"this_property": ["r²SCAN single point (10 atoms, 216 k-points, spin-polarised): 38 s on 4 vCPUs (Intel Xeon).", "NumPy and SciPy, dipolar sum over the spin density: 11 s on 4 vCPUs (Intel Xeon).", "r²SCAN single point with force-theorem magnetic anisotropy, continued from the converged state, 2 runs (10 atoms, 216 k-points, spin-polarised): 5.2 min (1,728-point k-mesh for the non-self-consistent bands) and 11 min (5,832-point k-mesh for the non-self-consistent bands) on 4 vCPUs (Intel Xeon).", "Together these used 68 vCPU-minutes."]}}